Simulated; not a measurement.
{"formula": "TlHgI", "space_group": "P4/nmm", "property": "spin–orbit splittings at the band edges", "method": {"name": "r²SCAN with spin–orbit coupling", "program": "dft", "known_error": "In our tests on 11 semiconductors with no atom heavier than tellurium, r²SCAN's split-off energies were typically 5% under the measured ones (in Carrier and Wei, arXiv:cond-mat/0403409), while its gaps are usually too narrow, and its spin splittings have had only one test against measurement (Sakano et al., arXiv:1205.3005)."}, "notes": ["The bands, and so the gap, were made self-consistent with spin–orbit coupling, with no atom moved.", "The crystal has an inversion, which with time reversal keeps every level twofold, so no band's spins are split.", "The remaining notes are on the crystal's structure and ground state.", "Without spin–orbit coupling, the gap in r²SCAN+rVV10 of a halide of Tl or Pb is typically about 10% too narrow.", "With spin–orbit coupling a gap in r²SCAN+rVV10 is usually too narrow, so it needn't be nearer the real one than the gap without."], "caution": "The crystal's structure or ground state is in some doubt; see the notes after the results.", "structure": {"origin_choice": 2, "cell": {"a": 4.813, "c": 8.974}, "sites": [["Tl", "2c", 0.25, 0.25, 0.2836], ["Hg", "2a", 0.75, 0.25, 0], ["I", "2c", 0.25, 0.25, 0.6543]], "relaxed_in": "r²SCAN+rVV10", "starting_structure": "a calculated one from the Alexandria database"}, "values": {"r²SCAN_gap_without_the_coupling_eV": 0.58, "r²SCAN_gap_with_the_coupling_eV": 0.45, "valence_top_at": "Z", "conduction_bottom_at": "A", "valence_spin_splitting_meV": 0, "valence_spin_splitting_coefficient_α_eV_Å": 0, "conduction_spin_splitting_meV": 0, "conduction_spin_splitting_coefficient_α_eV_Å": 0}, "ground_state": {"method": "r²SCAN+rVV10", "program": "dft", "energy_above_hull_meV_per_atom": 37, "magnetic_order": "none"}, "notes_on_the_results": {"notes": ["Without the coupling, neither edge is a threefold level that lies clear of the other bands, so no split-off energy is given.", "The remaining notes are on the crystal's structure and ground state.", "The crystal's strongest bonds, judged by their lengths, formed layers before its relaxation, and now form a three-dimensional network."]}, "run_times": {"this_property": ["r²SCAN single point, 2 runs (6 atoms): 9 s (75 k-points) and 10 s (192 k-points) on 4 vCPUs (Intel Xeon).", "r²SCAN single point with band energies, 2 runs (6 atoms, 100 k-points): 5 s (bands at 9 k-points) and 18 s (bands at 67 k-points) on 4 vCPUs (Intel Xeon).", "r²SCAN+SOC single point with band energies (6 atoms, 64 k-points, with a search for the band edges over many further k-points): 6 s on 16 vCPUs (Intel Xeon).", "Together these used 4.4 vCPU-minutes."]}}